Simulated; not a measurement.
{"formula": "HoH3", "space_group": "P-3c1", "property": "plasma frequency and Fermi velocity", "method": {"name": "r²SCAN", "program": "Our DFT code and BoltzTraP2 26.3.1", "known_error": "In our tests on 28 metals, its plasma frequencies missed the measured ones by 13% in the median and were mostly too high, most of all in the magnets Fe and FeSn, at 1.7 and 2.6 times the measured."}, "notes": ["The remaining notes are on the crystal's structure and ground state.", "Ho is calculated as trivalent, with its 4f electrons held in the core, so their moment and levels are left out. Its PAW file is pslibrary's, regenerated with an added f projector that was set by agreement with VASP."], "caution": "Some of these results are doubtful; see the notes after them.", "values": {"plasma_frequency_eV": null, "rms_fermi_velocity_1e5_m_per_s": null, "resistivity_times_mean_free_path_1e-16_ohm_m2": null}, "structure": {"cell": {"a": 6.264, "c": 6.54}, "sites": [["Ho", "6f", 0.3373, 0, 0.25], ["H", "2a", 0, 0, 0.25], ["H", "4d", "1/3", "2/3", 0.1877], ["H", "12g", 0.0317, 0.3526, 0.9092]], "relaxed_in": "r²SCAN", "starting_structure": "a measured one, of the deuterated compound, from the Crystallography Open Database"}, "ground_state": {"method": "r²SCAN", "program": "our DFT code", "energy_above_hull_meV_per_atom": 0, "magnetic_order_without_4f_moments": "none"}, "notes_on_the_results": {"notes": ["BoltzTraP2 interpolated the bands from 6569 irreducible k-points. The sums over the Fermi surface are at 300 K, without spin–orbit coupling. The plasma frequency is Drude's, unscreened. All electrons are taken to have one mean free path λ, which isn't calculated. Correlations that make electrons heavier are left out. The figures below failed a check, so they are only a guide, and aren't given as values.", "The plasma frequency is 0.30 eV in all directions. The root-mean-square velocity is 2.38 × 10⁵ m/s. On their own k-mesh, these sums have 0.006 states per eV and atom at the Fermi level.", "The resistivity times λ is 1400 × 10⁻¹⁶ Ω m² in all directions. A product of over 999 isn't given as a value, since it is only rough, and the k-mesh's noise can make it far too low.", "With under 0.02 states per eV and atom at the Fermi level the sums are unsure, since the k-meshes may miss or misjudge such small pockets of carriers. The valence and conduction bands overlap by next to nothing, if at all, so the number of carriers depends strongly on the temperature.", "The remaining notes are on the crystal's structure and ground state.", "The ground state's bands, in r²SCAN, touch or overlap only slightly, and that functional can close a real gap."]}, "run_times": {"this_property": ["Our DFT code, r²SCAN single point with band energies, 15 runs (24 atoms, 243 k-points): from 7 s (bands at 55 k-points) to 37 s (bands at 1,642 k-points) on 16 vCPUs, summing to 4.8 min.", "BoltzTraP2, band interpolation and Boltzmann transport, 5 runs (24 atoms, 2 bands): from 2 s (55 irreducible k-points) to 26 s (2,083 irreducible k-points) on 4 vCPUs (AMD EPYC), summing to 37 s.", "BoltzTraP2, band interpolation and Boltzmann transport (24 atoms, 2 bands, 6,569 irreducible k-points): 2.7 min on 32 vCPUs (AMD EPYC).", "Together these used 2.8 vCPU-hours."]}}